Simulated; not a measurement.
{"material": "amorphous SiO₂/largely crystalline HfO₂ with an oxide layer of Gd, at 10.9×10¹⁴ cations/cm²", "family": "thinner and thicker dipole layers between amorphous silica and largely crystalline hafnia", "design": {"dopant": "Gd", "codopant": null, "share": 50, "cations": 12}, "added_cations_1e14_per_cm2": {"Gd": 10.88}, "method": "Learned potentials made this structure. NEP89 quenched the two films, and PET-MAD relaxed them, and then, with every mass set to 25 u, melted the middle of the stack at 5000 K, held it at 3200 K for 4.5 ps, cooled it to 1400 K in 9 ps and then to 100 K, and relaxed it. r²SCAN in VASP at 420 eV (PAW, Γ point, dipole correction) then relaxed it for up to 12 steps, towards 0.12 eV/Å. Atoms tagged 0 stayed where the potentials put them, and those tagged 2 moved as one body. A threshold shift is the vacuum step of a blank, which is the same stack with a layer of HfO₂, less this stack's. The learned potential is poor for open 4f shells, so it melted Y in place of Gd, and only the DFT relaxation tells the two apart. There Gd is trivalent, with its 4f electrons held in the core, so their levels are left out of the gap. Our DFT code has no PAW file of Eu, Gd or Yb with 4f in the core, so VASP calculated these cells. The undoped ones are our DFT code's. The blank's layer has as many cations as this one. What HSE06 adds to the blank is taken from a blank with eight. No cell was tested for whether bonds still join the silica to the hafnia.", "check_against_measurements": "At this dose the method failed its check. With La, Al and Y, mean shifts from the blank were 0.37 V off, where predicting no shift gives 0.29, though the three came out in the measured order. From the stack with no layer, which wasn't the check's zero, they were 0.20 V off. The measured values were interpolated or scaled from other doses, and the other elements and quantities are unchecked at this one. Measured with Gd alone, in other stacks: about −0.35 V from a cap of unknown dose, though +0.11 V without the gate's silicon overlayer (Caraveo-Frescas et al., Applied Physics Letters, 2012).", "limits": "There is no silicon channel, gate metal or fixed charge, and the layer was put at the interface by hand. The potentials have no explicit long-range electrostatics. PET-MAD's energies favour large dipoles more than r²SCAN's do, so it probably exaggerates differences between layers. The slab's free faces can set its gap. The melt's height is fixed by an assumed volume for each oxide, which the added thickness mostly repeats.", "note": "This is one small glass. Its step scatters from glass to glass by 0.6 to 1.2 V, depending on the layer, so only the mean of many is a prediction. A state's shares are of its weight inside VASP's PAW spheres, and another division would give other shares.", "zero_of_the_shifts": "The blank only adds HfO₂ to HfO₂, which should shift nothing, yet its vacuum step lies 0.41 ± 0.05 V from that of the stack with no layer, for an unknown cause. So the zero of these shifts is unsure by about that much, and those from the blank were mostly more negative than the measured ones.", "threshold_shift_of_all_cells_V": {"mean": -0.701, "standard_error": 0.078, "cells": 128, "mean_from_the_stack_with_no_layer": -0.291}, "r2SCAN": {"vacuum_step_hafnia_less_silica_eV": -0.703, "slab_gap_eV": 4.437, "highest_filled_state_shares": {"O": 0.94, "Si": 0.0, "Hf": 0.01, "Gd": 0.05}, "lowest_empty_state_shares": {"O": 0.24, "Si": 0.05, "Hf": 0.03, "Gd": 0.67}, "threshold_shift_V": -0.706, "largest_force_left_eV_per_angstrom": 0.062, "dopants": {"Gd": {"effective_coordination_number": 5.53, "oxygen_bond_angstrom": 2.303, "share_of_its_oxygens_on_Si": 0.67, "share_of_its_oxygens_on_Hf": 0.28}}, "Si_O_Si_bridges": 37, "oxygens_on_one_Si": 22, "O_O_bonds": 0}, "structure_from_the_learned_potentials": {"cell_angstrom": [10.5, 10.5, 31.0], "elements": "O O Si O O O O O O O Si O O O Si Si O O Si Si O O Si Si O O Si O Si Si O Si Si Si Si Si O Si Si O Si O Si O O O O O Si O O O O O O Si O O O O O O O Si O O Si O O O O O Hf O O Hf O O O O O Hf Hf Hf O Hf O O O O Hf O O O Hf O O Hf Hf O O O O O O O Hf O O O Hf Hf Hf O O O O O O O O Hf O O O Hf Hf Hf O Hf O Hf O O Hf O O O O Hf Hf Hf O O O O Gd Gd O O Gd Gd O Gd Gd Gd O O O Gd O Gd Gd Gd O O O O O O Gd O O O", "tags": "010111010010110100001001011111000111000000000101000011110111110111111000211212212211112222212211112211211212211121122121221121121222211211221221111111111111111111111111111111", "positions_angstrom": [[8.918, 8.432, 8.502], [3.428, 10.448, 12.432], [9.775, 1.052, 7.269], [8.061, 10.206, 10.153], [10.168, 8.679, 10.769], [5.712, 0.06, 11.079], [4.837, 8.443, 8.1], [9.055, 2.427, 14.271], [6.283, 1.078, 8.716], [0.777, 1.049, 6.682], [7.382, 7.473, 12.635], [5.702, 6.305, 5.672], [0.71, 0.635, 11.431], [4.938, 6.52, 10.055], [7.134, 6.383, 6.544], [6.212, 8.301, 15.162], [3.78, 4.45, 5.417], [2.109, 9.531, 5.557], [1.842, 8.138, 6.398], [5.511, 2.351, 8.071], [8.389, 6.673, 13.589], [2.535, 3.349, 7.371], [4.111, 5.93, 6.068], [8.525, 3.408, 10.577], [6.579, 3.515, 7.848], [2.111, 9.258, 16.23], [0.374, 1.483, 10.112], [1.712, 4.022, 12.248], [0.819, 8.835, 15.302], [8.753, 8.746, 10.102], [4.159, 5.885, 7.692], [8.142, 3.76, 7.57], [2.794, 3.078, 8.94], [5.306, 1.506, 16.979], [2.282, 5.171, 11.242], [9.719, 3.494, 15.378], [8.94, 2.442, 6.969], [2.239, 0.499, 6.255], [9.228, 8.556, 6.912], [8.087, 7.658, 6.142], [5.133, 6.892, 8.535], [8.111, 5.044, 6.545], [3.501, 2.99, 6.106], [4.367, 2.756, 9.14], [4.866, 2.257, 6.596], [10.039, 2.744, 10.806], [2.849, 6.98, 5.749], [6.162, 6.323, 12.419], [3.508, 9.333, 8.43], [3.264, 0.193, 7.536], [6.653, 6.576, 8.087], [2.259, 8.384, 7.967], [7.739, 7.883, 11.107], [3.757, 5.446, 12.106], [1.715, 6.65, 11.197], [4.368, 9.754, 11.378], [0.204, 7.961, 6.455], [2.516, 4.443, 9.802], [7.434, 2.179, 10.691], [4.389, 8.183, 11.901], [6.637, 8.606, 13.566], [5.374, 0.364, 18.205], [8.663, 4.085, 9.081], [6.884, 0.754, 10.177], [3.406, 9.622, 10.02], [8.21, 4.332, 11.812], [4.777, 6.622, 11.636], [1.789, 1.946, 9.47], [5.209, 4.203, 14.527], [9.102, 10.183, 6.66], [2.8, 1.732, 5.324], [9.939, 0.973, 8.889], [10.403, 8.096, 25.249], [5.136, 0.006, 22.016], [8.678, 2.688, 21.723], [6.902, 2.848, 25.252], [1.659, 5.267, 21.957], [1.655, 4.141, 25.624], [3.402, 1.373, 23.862], [4.966, 7.943, 21.498], [10.401, 9.347, 23.666], [3.403, 2.847, 25.25], [5.179, 1.22, 20.259], [10.401, 9.017, 21.626], [8.668, 10.457, 21.986], [8.696, 6.503, 20.19], [8.653, 1.702, 25.676], [3.402, 6.624, 23.864], [6.904, 6.623, 23.864], [8.651, 9.391, 25.624], [8.653, 5.511, 24.151], [8.694, 0.1, 18.228], [10.404, 6.625, 23.86], [1.652, 1.7, 25.674], [1.662, 1.236, 20.232], [7.464, 8.924, 16.042], [10.441, 5.219, 19.935], [10.408, 3.82, 21.476], [3.403, 8.097, 25.251], [5.152, 1.701, 25.675], [1.696, 0.012, 22.007], [6.901, 10.261, 20.147], [10.402, 1.374, 23.863], [1.6, 0.675, 18.229], [2.084, 7.948, 18.798], [5.153, 6.951, 25.676], [5.276, 6.438, 20.147], [6.902, 9.346, 23.667], [10.402, 4.098, 23.669], [4.803, 8.985, 15.539], [6.912, 9.006, 21.652], [8.682, 1.149, 20.238], [6.904, 8.096, 25.251], [1.765, 7.933, 21.634], [10.407, 2.337, 19.945], [5.148, 4.142, 25.624], [8.649, 4.143, 25.626], [3.414, 2.372, 19.924], [6.903, 1.374, 23.864], [1.678, 2.766, 21.698], [8.655, 6.95, 25.676], [5.152, 0.26, 24.151], [6.989, 7.668, 20.11], [6.885, 5.158, 19.9], [3.402, 4.097, 23.666], [3.409, 3.898, 21.469], [6.935, 3.796, 21.47], [1.651, 0.261, 24.148], [6.954, 2.272, 19.974], [5.152, 5.511, 24.152], [5.152, 9.391, 25.624], [8.651, 0.262, 24.151], [6.902, 4.096, 23.668], [8.682, 7.898, 21.83], [3.378, 9.184, 21.642], [1.651, 9.391, 25.622], [6.489, 1.247, 15.934], [8.648, 5.221, 21.909], [3.403, 9.345, 23.667], [10.403, 2.847, 25.252], [1.565, 6.519, 20.172], [1.652, 5.511, 24.152], [1.651, 6.951, 25.676], [5.355, 3.01, 17.563], [3.409, 5.45, 19.966], [5.174, 5.248, 21.956], [3.284, 10.378, 14.591], [7.242, 4.657, 13.714], [10.33, 7.75, 19.982], [3.482, 10.263, 19.986], [5.021, 4.845, 16.581], [8.558, 0.789, 16.119], [10.215, 9.919, 15.831], [1.493, 8.822, 11.634], [8.724, 6.846, 15.964], [3.598, 9.26, 17.859], [5.022, 7.567, 18.409], [0.269, 7.405, 15.738], [3.003, 4.2, 16.27], [0.23, 9.3, 18.166], [10.477, 10.318, 20.131], [0.445, 2.36, 12.992], [3.016, 4.013, 14.128], [1.862, 2.311, 16.688], [8.573, 4.638, 15.598], [3.811, 1.138, 16.375], [0.602, 3.979, 14.717], [6.309, 6.684, 15.524], [2.154, 1.878, 14.403], [8.586, 7.276, 18.116], [7.025, 8.962, 18.281], [10.042, 2.527, 16.648], [5.152, 2.743, 21.688], [1.38, 9.105, 13.808]]}, "structure_after_r2SCAN": {"cell_angstrom": [10.5, 10.5, 31.0], "elements": "O O Si O O O O O O O Si O O O Si Si O O Si Si O O Si Si O O Si O Si Si O Si Si Si Si Si O Si Si O Si O Si O O O O O Si O O O O O O Si O O O O O O O Si O O Si O O O O O Hf O O Hf O O O O O Hf Hf Hf O Hf O O O O Hf O O O Hf O O Hf Hf O O O O O O O Hf O O O Hf Hf Hf O O O O O O O O Hf O O O Hf Hf Hf O Hf O Hf O O Hf O O O O Hf Hf Hf O O O O Gd Gd O O Gd Gd O Gd Gd Gd O O O Gd O Gd Gd Gd O O O O O O Gd O O O", "tags": "010111010010110100001001011111000111000000000101000011110111110111111000211212212211112222212211112211211212211121122121221121121222211211221221111111111111111111111111111111", "positions_angstrom": [[8.918, 8.432, 8.502], [3.503, 10.618, 12.366], [9.775, 1.052, 7.269], [8.109, 10.23, 10.124], [10.187, 8.703, 10.772], [5.78, 0.061, 11.061], [4.837, 8.443, 8.1], [9.14, 2.738, 14.264], [6.283, 1.078, 8.716], [0.777, 1.049, 6.682], [7.432, 7.553, 12.638], [5.702, 6.305, 5.672], [0.715, 0.668, 11.433], [4.973, 6.59, 10.073], [7.134, 6.383, 6.544], [6.362, 8.513, 15.17], [3.78, 4.45, 5.417], [2.109, 9.531, 5.557], [1.842, 8.138, 6.398], [5.511, 2.351, 8.071], [8.48, 6.779, 13.569], [2.535, 3.349, 7.371], [4.111, 5.93, 6.068], [8.537, 3.441, 10.583], [6.579, 3.515, 7.848], [2.232, 9.566, 16.228], [0.363, 1.507, 10.114], [1.726, 4.158, 12.237], [1.006, 9.014, 15.278], [8.778, 8.761, 10.097], [4.159, 5.885, 7.692], [8.142, 3.76, 7.57], [2.794, 3.078, 8.94], [5.509, 1.8, 16.893], [2.327, 5.248, 11.195], [9.858, 3.729, 15.416], [8.94, 2.442, 6.969], [2.239, 0.499, 6.255], [9.228, 8.556, 6.912], [8.087, 7.658, 6.142], [5.133, 6.892, 8.535], [8.111, 5.044, 6.545], [3.501, 2.99, 6.106], [4.367, 2.756, 9.14], [4.866, 2.257, 6.596], [10.05, 2.777, 10.805], [2.849, 6.98, 5.749], [6.196, 6.422, 12.461], [3.508, 9.333, 8.43], [3.264, 0.193, 7.536], [6.653, 6.576, 8.087], [2.259, 8.384, 7.967], [7.751, 7.917, 11.089], [3.794, 5.525, 12.087], [1.792, 6.732, 11.093], [4.408, 9.823, 11.363], [0.204, 7.961, 6.455], [2.549, 4.456, 9.789], [7.464, 2.195, 10.68], [4.403, 8.264, 11.93], [6.73, 8.731, 13.548], [5.679, 0.713, 18.154], [8.663, 4.085, 9.081], [6.93, 0.771, 10.161], [3.438, 9.645, 10.01], [8.201, 4.385, 11.793], [4.824, 6.707, 11.656], [1.782, 1.96, 9.47], [5.304, 4.468, 14.587], [9.102, 10.183, 6.66], [2.8, 1.732, 5.324], [9.939, 0.973, 8.889], [10.73, 8.491, 25.196], [5.45, 0.405, 21.976], [8.997, 3.074, 21.662], [7.23, 3.243, 25.199], [1.98, 5.646, 21.922], [1.983, 4.536, 25.57], [3.73, 1.768, 23.809], [5.275, 8.336, 21.464], [10.728, 9.743, 23.613], [3.73, 3.242, 25.196], [5.492, 1.6, 20.212], [10.725, 9.382, 21.6], [8.977, 10.848, 21.946], [9.009, 6.874, 20.194], [8.98, 2.098, 25.623], [3.73, 7.019, 23.811], [7.231, 7.018, 23.81], [8.978, 9.786, 25.571], [8.98, 5.906, 24.098], [8.955, 0.435, 18.195], [10.731, 7.02, 23.807], [1.979, 2.096, 25.621], [1.97, 1.587, 20.222], [7.632, 9.18, 15.99], [10.756, 5.573, 19.916], [10.726, 4.186, 21.44], [3.73, 8.492, 25.198], [5.48, 2.096, 25.622], [2.016, 0.394, 21.968], [7.194, 10.635, 20.122], [10.729, 1.769, 23.81], [1.886, 0.946, 18.248], [2.367, 8.239, 18.752], [5.481, 7.346, 25.623], [5.592, 6.805, 20.154], [7.229, 9.742, 23.614], [10.729, 4.493, 23.616], [4.966, 9.216, 15.559], [7.225, 9.391, 21.624], [8.99, 1.517, 20.199], [7.231, 8.491, 25.198], [2.109, 8.325, 21.564], [10.729, 2.692, 19.915], [5.476, 4.537, 25.571], [8.976, 4.538, 25.573], [3.708, 2.736, 19.897], [7.23, 1.769, 23.811], [1.99, 3.144, 21.661], [8.982, 7.346, 25.623], [5.48, 0.656, 24.098], [7.299, 8.01, 20.13], [7.198, 5.524, 19.876], [3.73, 4.492, 23.613], [3.718, 4.264, 21.434], [7.251, 4.168, 21.43], [1.979, 0.656, 24.095], [7.267, 2.64, 19.946], [5.48, 5.906, 24.098], [5.479, 9.786, 25.571], [8.978, 0.657, 24.098], [7.23, 4.491, 23.615], [9.0, 8.295, 21.802], [3.706, 9.571, 21.614], [1.978, 9.787, 25.569], [6.611, 1.525, 15.761], [8.969, 5.603, 21.879], [3.73, 9.741, 23.613], [10.73, 3.242, 25.199], [1.877, 6.867, 20.147], [1.979, 5.906, 24.098], [1.979, 7.346, 25.623], [5.592, 3.292, 17.496], [3.732, 5.802, 19.944], [5.499, 5.628, 21.927], [3.457, 10.601, 14.551], [7.377, 4.717, 13.787], [10.648, 8.086, 19.994], [3.798, 10.642, 19.961], [5.13, 5.189, 16.658], [8.695, 0.991, 16.045], [10.322, 10.055, 15.7], [1.551, 8.897, 11.616], [8.938, 7.104, 15.964], [3.822, 9.634, 17.832], [5.3, 7.905, 18.435], [0.536, 7.554, 15.712], [3.123, 4.471, 16.318], [0.448, 9.572, 18.151], [10.762, 10.674, 20.112], [0.554, 2.475, 13.002], [3.117, 4.266, 14.14], [2.003, 2.572, 16.698], [8.743, 4.881, 15.681], [3.996, 1.386, 16.372], [0.761, 4.17, 14.773], [6.469, 6.926, 15.591], [2.328, 2.095, 14.379], [8.912, 7.658, 18.12], [7.249, 9.276, 18.276], [10.174, 2.706, 16.639], [5.464, 3.131, 21.622], [1.591, 9.235, 13.79]]}, "run_times": ["melt and quench of 2 cells with the learned potential PET-MAD, 64 runs (174 atoms): 2,160 to 6,438 s each on 4 vCPUs (AMD EPYC, Intel Xeon).", "r²SCAN relaxation in VASP, 128 runs (174 atoms): 1,332 to 7,507 s each on 16 vCPUs (AMD EPYC, Intel Xeon).", "HSE06 single point in VASP, 4 runs (174 atoms): 1,498 to 1,744 s each on 16 vCPUs (AMD EPYC)."]}